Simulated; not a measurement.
{"material": "Fd-3m LaMg₂(100) on P4₂/mnm IrO₂(110)", "family": "joints between two conductors", "design": {"substrate": "IrO2", "film": "LaMg2", "fit": 1}, "method": "One abrupt interface between two stoichiometric slabs in vacuum, at 0 K, with the film strained to the substrate. Indices are on the axes of each space group's standard setting. Each crystal was relaxed beforehand in r²SCAN+rVV10 in VASP. The learned potential PET-MAD ranked its faces and endings, and with D3 chose the arrangement, and but for magnetic metals and some other magnets set the film's thinning and inner displacements and each slab's far face, which DFT holds as they are. r²SCAN+rVV10 in our DFT code (PAW, 480 eV, dipole correction) relaxed up to 6 Å on each side of the interface, and the same atoms of each slab alone, for up to three pairs of endings. The values are those of the pair with the highest work of separation less the cost of its two cuts, which is the potential's less what the bare slabs gain in DFT.", "check_against_measurements": {"summary": "The works were compared with published values for 30 pairs. The 6 pairs of solid elements, whose values rest on estimated surface energies, were 0.27 J/m² off (root mean square), but the 24 of a metal on a carbide, nitride or boride, mostly measured as liquid drops and then raised by 28% (the median by which the solid metals' calculated surface energies exceed their liquids' measured surface tensions), were 1.3 J/m² too high on average, and their differences hardly beat predicting none (1.15 against 1.26 J/m²). The work functions of 41 faces, nearly all of elements, were 0.31 eV off, and 0.11 eV too low on average. Works between other compounds, and the distance, are unchecked. About a fifth of the library was added after this comparison: most of its magnets, ordered alloys and semimetals, every crystal of over 24 atoms, and those with Pr, Nd or a noble gas.", "properties": {"work of separation": {"bar": "missed, with an error in a change of 1.18 J/m², against a bar of 0.45 and 1.44 for predicting no change", "least_change_taken_as_resolved": "1.45 J/m²"}, "contact potential": {"bar": "missed, with an error in a change of 0.41 eV, against a bar of 0.30 and 0.82 for predicting no change", "least_change_taken_as_resolved": "0.45 eV"}}}, "warnings": ["Nothing tests how far the two crystals would react in time, or whether this interface could be grown. Other faces, endings or oxygen contents can give very different values."], "caution": "Some of these results are doubtful; see the notes after them.", "substrate": {"formula": "IrO2", "space_group": "P4_2/mnm", "lattice_lengths_A": [4.47, 4.47, 3.159], "face": "(110)", "cells_in_the_ending": 1, "outer_planes_before_relaxing": "O, Ir₂O₂ at 1.2 Å, O at 2.4 Å", "on_the_relaxed_bare_face": "each element's outermost atom lies at a depth of 0.0 Å for O and 1.2 Å for Ir", "bare_work_function_eV": 6.04}, "film": {"formula": "LaMg2", "space_group": "Fd-3m", "lattice_lengths_A": [8.759, 8.759, 8.759], "face": "(100)", "cells_in_the_ending": 1, "outer_planes_before_relaxing": "La, Mg₂ at 1.1 Å, La at 2.2 Å", "on_the_relaxed_bare_face": "each element's outermost atom lies at a depth of 0.0 Å for La and 0.7 Å for Mg", "note": "The lattice lengths are the unstrained crystal's, and the bare levels the strained film's.", "bare_work_function_eV": 2.98}, "fit": "1 cell of LaMg₂(100) on 2 of IrO₂(110), with [01-1] along [001], in 39.9 Å² and 66 atoms; the film is strained by +2.1% and +2.0% in the plane and −1.0% along its normal", "values": {"work_of_separation_J_per_m2": 4.62, "shortest_distance_across_A": 1.96, "contact_potential_eV": -3.06}, "standard_errors": {}, "definitions": {"work_of_separation_J_per_m2": "The energy to part the interface into two relaxed slabs, with the film still strained.", "shortest_distance_across_A": "The shortest distance between an atom of the substrate and one of the film.", "contact_potential_eV": "The film's work function less the substrate's, on the bare faces that join."}, "search": ["the learned potential PET-MAD, with D3's dispersion, relaxed 48 placings of 3 pairs of endings, and has a work of separation of 4.64 J/m² for this one", "IrO₂ ends, before relaxing and in one cell of its face, in O, Ir₂O₂ at 1.2 Å, O at 2.4 Å", "LaMg₂ ends, before relaxing and in one cell of its face, in La, Mg₂ at 1.1 Å, La at 2.2 Å"], "other_endings": ["in the same DFT with LaMg₂ ending in Mg, La at 1.1 Å, Mg₂ at 2.2 Å (the cut goes through a plane of Mg₂, and leaves it partly filled, with Mg), which ranks 0.46 J/m² behind: contact potential −2.81 eV and work of separation 4.23 J/m², with a bare work function of 3.22 eV for LaMg₂ and Mg–O nearest across (its joined cell's furthest atom, of La, moved 1.96 Å; less sure, for a rearranged joined cell and a slab that may have changed form)", "in the same DFT with LaMg₂ ending in Mg₂, La at 1.1 Å, Mg₂ at 2.2 Å, which ranks 0.55 J/m² behind: contact potential −2.54 eV and work of separation 4.07 J/m², with a bare work function of 3.50 eV for LaMg₂ and Mg–O nearest across (its joined cell's furthest atom, of Mg, moved 0.42 Å)"], "bonding": "shortest distance across 1.96 Å (Mg–O, the film's atom first); contacts within 1.17 times their covalent radii and 0.7 Å of both atoms' shortest: Mg–O 15.0 per nm² at 1.96–2.33 Å, La–O 17.5 per nm² at 2.44–2.90 Å, Mg–Ir 5.0 per nm² at 2.64 Å, La–Ir 15.0 per nm² at 2.78–3.04 Å", "structure": {"cell_A": [[6.318, 0.0, 0.0], [0.0, 6.322, 0.0], [0.0, 0.0, 38.4]], "symbols": "O Ir Ir O O O O Ir Ir O O O O Ir Ir O O O O Ir Ir O O O O Ir Ir O O O O Ir Ir O O O O Ir Ir O O O O Ir Ir O O O Mg Mg La Mg Mg La Mg Mg La Mg Mg La Mg Mg La Mg Mg La", "substrate_atoms": 48, "positions_from_the_learned_potential_A": [[6.32, 0.02, 7.34], [6.32, 3.18, 8.58], [1.58, 0.02, 8.49], [1.58, 1.98, 8.46], [1.58, 4.38, 8.45], [6.32, 0.01, 9.74], [6.32, 3.14, 10.49], [0.0, 6.32, 11.69], [1.58, 3.16, 11.69], [1.58, 5.11, 11.68], [1.58, 1.21, 11.69], [0.0, 3.16, 12.91], [0.0, 0.0, 13.65], [6.32, 3.15, 14.86], [1.58, 0.0, 14.88], [1.58, 1.95, 14.84], [1.58, 4.37, 14.89], [6.31, 0.06, 16.08], [6.31, 2.96, 16.83], [6.3, 6.23, 18.22], [1.58, 3.07, 18.03], [1.58, 5.06, 17.75], [1.57, 1.15, 18.68], [6.3, 3.22, 19.41], [3.16, 0.02, 7.34], [3.16, 3.18, 8.58], [4.74, 0.02, 8.49], [4.74, 1.98, 8.46], [4.74, 4.38, 8.45], [3.16, 0.01, 9.74], [3.16, 3.14, 10.49], [3.16, 6.32, 11.69], [4.74, 3.16, 11.69], [4.74, 5.11, 11.68], [4.74, 1.21, 11.69], [3.16, 3.16, 12.91], [3.16, 0.0, 13.65], [3.16, 3.15, 14.86], [4.74, 0.0, 14.88], [4.74, 1.95, 14.84], [4.74, 4.37, 14.9], [3.17, 0.07, 16.08], [3.16, 2.96, 16.83], [3.17, 6.23, 18.23], [4.74, 3.07, 18.05], [4.73, 5.04, 17.99], [4.74, 1.15, 18.67], [3.17, 3.22, 19.41], [1.58, 0.03, 31.05], [1.57, 3.24, 31.06], [4.74, 4.79, 30.04], [3.18, 1.63, 29.05], [6.29, 1.63, 29.05], [1.57, 4.79, 28.09], [4.74, 3.21, 26.91], [4.73, 0.05, 26.91], [1.57, 1.63, 25.87], [6.31, 4.79, 24.79], [3.15, 4.79, 24.79], [4.73, 1.59, 23.66], [1.57, 0.21, 22.86], [1.57, 3.11, 22.89], [4.74, 4.75, 20.5], [3.2, 1.49, 20.33], [6.28, 1.49, 20.33], [1.58, 4.95, 20.12]], "relaxed_positions_A": [[6.32, 0.02, 7.34], [6.32, 3.18, 8.58], [1.58, 0.02, 8.49], [1.58, 1.98, 8.46], [1.58, 4.38, 8.45], [6.32, 0.01, 9.74], [6.32, 3.14, 10.49], [0.0, 6.32, 11.69], [1.58, 3.16, 11.69], [1.58, 5.11, 11.68], [1.58, 1.21, 11.69], [0.0, 3.16, 12.91], [0.0, 0.0, 13.65], [6.32, 3.16, 14.86], [1.58, 0.01, 14.87], [1.58, 1.95, 14.81], [1.58, 4.38, 14.88], [6.32, 0.1, 16.06], [6.32, 2.96, 16.8], [6.31, 6.19, 18.22], [1.58, 3.04, 18.0], [1.58, 5.04, 17.7], [1.58, 1.13, 18.68], [6.31, 3.2, 19.35], [3.16, 0.02, 7.34], [3.16, 3.18, 8.58], [4.74, 0.02, 8.49], [4.74, 1.98, 8.46], [4.74, 4.38, 8.45], [3.16, 0.01, 9.74], [3.16, 3.14, 10.49], [3.16, 6.32, 11.69], [4.74, 3.16, 11.69], [4.74, 5.11, 11.68], [4.74, 1.21, 11.69], [3.16, 3.16, 12.91], [3.16, 0.0, 13.65], [3.16, 3.16, 14.86], [4.74, 0.02, 14.87], [4.74, 1.96, 14.81], [4.74, 4.38, 14.88], [3.16, 0.1, 16.06], [3.16, 2.96, 16.8], [3.17, 6.19, 18.22], [4.74, 3.04, 18.01], [4.74, 5.02, 17.84], [4.74, 1.12, 18.67], [3.16, 3.2, 19.35], [1.58, -0.02, 31.24], [1.57, 3.19, 31.25], [4.74, 4.74, 30.23], [3.18, 1.58, 29.24], [6.29, 1.58, 29.24], [1.57, 4.74, 28.28], [4.74, 3.16, 27.1], [4.73, 0.0, 27.1], [1.57, 1.58, 26.06], [6.31, 4.74, 24.98], [3.15, 4.74, 24.98], [4.73, 1.54, 23.71], [1.57, 0.16, 22.98], [1.57, 3.08, 22.97], [4.74, 4.76, 20.4], [3.19, 1.49, 20.31], [6.28, 1.49, 20.31], [1.58, 4.94, 20.13]], "largest_force_eV_per_A": 0.049}, "notes_on_the_results": {"warnings": ["The joined cell has rearranged, moving an atom of La in LaMg₂ by 1.3 Å, and another search could end elsewhere."]}, "run_times": ["structure search with the learned potential PET-MAD and D3 (66 atoms): 269 s on 16 vCPUs (AMD EPYC).", "r²SCAN+rVV10 relaxation of a slab in our DFT code, 7 runs (18 to 66 atoms): 36 to 262 s each on 16 vCPUs (AMD EPYC).", "r²SCAN+rVV10 single point of a slab in our DFT code, 7 runs (18 to 66 atoms): 16 to 118 s each on 16 vCPUs (AMD EPYC, Intel Xeon)."]}